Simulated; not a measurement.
{"formula": "CaPtAu", "space_group": "Imma", "property": "relaxed structure and formation energy", "method": {"name": "r²SCAN", "program": "dft", "known_error": "On alloys and other crystals with few anions or none in our tests, it missed measured formation enthalpies by 0.05 eV per atom and volumes by 1.5% on average. Its competing phases and elements may have used any of our builds. Put on one zero, their energies agreed within 0.13 meV per atom in nine of ten, but about one magnetic run in fifty ended in another state."}, "notes": ["A learned potential took the relaxation's first steps, and DFT finished it. No distortion of lower symmetry was looked for, except any that an order of spins or orbitals brings, so the crystal may be unstable against one.", "The values with spin–orbit coupling rest on a further run, with no atom moved. All the others leave it out.", "The hull is built from a list of measured and predicted phases of these elements, in the same method. Most of those were relaxed by a learned potential and then loosely by DFT, which in a few left the potential's cell as it was.", "In our tests the cohesive energies of 22 transition metals missed by 0.4 eV per atom on average, and a compound carries its elements' errors in proportion.", "The states at the Fermi level are averaged over about 0.1 eV.", "The formation energy is relative to fcc Ca, fcc Pt and fcc Au.", "Our list of phases has no other structure of this formula, so none was compared."], "structure": {"cell": {"a": 5.494, "b": 5.564, "c": 7.755}, "sites": [["Ca", "4e", 0, 0.25, 0.629], ["Pt", "4a", 0, 0, 0], ["Au", "4c", 0.25, 0.25, 0.25]], "relaxed_in": "r²SCAN", "before_relaxation": {"source": "a calculated one from the Alexandria database", "space_group": "Imma", "cell": {"a": 5.572, "b": 5.607, "c": 7.811}, "sites": [["Ca", "4e", 0, 0.25, 0.6297], ["Pt", "4a", 0, 0, 0], ["Au", "4c", 0.25, 0.25, 0.25]]}}, "values": {"formation_energy_eV_per_atom": -0.845, "energy_above_hull_meV_per_atom": 49, "cohesive_energy_eV_per_atom": 4.57, "band_gap_eV": 0.0, "states_at_fermi_level_per_eV_per_atom": 0.29, "unenhanced_sommerfeld_coefficient_mJ_per_K2_per_mol_of_atoms": 0.67, "density_g_per_cm3": 12.11, "volume_Å3_per_atom": 19.75, "magnetic_order": "none", "formation_energy_with_spin_orbit_eV_per_atom": -0.842, "band_gap_with_spin_orbit_eV": 0.0, "states_at_fermi_level_with_spin_orbit_per_eV_per_atom": 0.28, "dimensions_of_bonding": 3, "is_polar": false, "nearest_neighbours_Å": {"Au–Au": 2.75, "Pt–Au": 2.75, "Ca–Pt": 3.2}, "neighbours": {"Ca": "6 Pt (2 at 3.20 and 4 at 3.24 Å), 6 Au at 3.24 Å and 4 Ca (2 at 3.33 and 2 at 3.43 Å)", "Pt": "4 Au at 2.75 Å, 2 Pt at 2.78 Å and 6 Ca (2 at 3.20 and 4 at 3.24 Å) [icosahedron]", "Au": "2 Au at 2.75 Å, 4 Pt at 2.75 Å and 6 Ca at 3.24 Å [icosahedron]"}, "lowest_mixture_of_other_formulas": [{"formula": "CaAu2", "space_group": "Imma", "share_of_atoms": 0.5, "formation_energy_eV_per_atom": -0.763, "structure_is_from": "the Materials Project"}, {"formula": "CaPt2", "space_group": "Fd-3m", "share_of_atoms": 0.5, "formation_energy_eV_per_atom": -1.024, "structure_is_from": "the Materials Project"}], "energy_above_that_mixture_meV_per_atom": 49}, "notes_on_the_results": {"notes": ["No lower state came from starting with parallel spins.", "Its electrons could fill whole bands, but these overlap the next by at least 1.18 eV."]}, "run_times": {"relaxation_and_ground_state": ["The learned potential PET-MAD, first guess at the structure, which DFT may not use (6 atoms): 15 s on 4 vCPUs (AMD EPYC).", "r²SCAN single point, 5 runs (6 atoms): from 7 s (300 k-points, light settings) to 16 s (9×9×9 k-mesh) on 4 vCPUs (AMD EPYC), summing to 51 s.", "r²SCAN relaxation (6 atoms, 300 k-points, 6 steps): 17 s on 4 vCPUs (AMD EPYC).", "r²SCAN single point with band energies (6 atoms, 7×7×7 k-mesh, bands at 280 k-points): 8 s on 16 vCPUs (AMD EPYC).", "r²SCAN single point with density of states (6 atoms, 6×6×6 k-mesh, 12×12×12 k-mesh for the density of states): 16 s on 4 vCPUs (AMD EPYC).", "r²SCAN+SOC single point with density of states (6 atoms, 6×6×6 k-mesh, 12×12×12 k-mesh for the density of states): 28 s on 16 vCPUs (AMD EPYC).", "Together these used 16 vCPU-minutes."]}}